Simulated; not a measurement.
{"formula": "Ti8Co2Bi", "space_group": "C2/m", "property": "magnetic ground state among collinear orders", "method": {"name": "r²SCAN", "program": "dft", "known_error": "On metals of V to Ni other than oxides and halides in our tests, it told rightly whether a magnet has a net moment or is an antiferromagnet in 82 of 96, made strong magnets' net moments 14% too large on average, and gave moments to 13 of 22 that have no magnetic order. Its competing phases and elements may have used any of our builds. Put on one zero, their energies agreed within 0.13 meV per atom in nine of ten, but about one magnetic run in fifty ended in another state."}, "notes": ["The moments are spins alone, and a site's is that within a sphere whose radius is about 0.4 of its atom's shortest bond.", "A label such as Ti1 counts that element's sites, in the structure's order.", "The values with spin–orbit coupling rest on a further run, with no atom moved and the spins started along c. All the others leave it out.", "r²SCAN puts the magnetic metals Cr, Fe and Co too low in energy beside many of their compounds, so one that has been made can seem unstable, most of all where that element is among its competing phases.", "Plain r²SCAN's moments in the antiferromagnetic metals that we tested were about right where the measured ones are large, but 1 to 2 μB too high where those are about 2 μB or less. Plain r²SCAN also gives moments, small or large, to many metals that have no magnetic order."], "caution": "Some of these results are doubtful; see the notes after them.", "values": {"magnetic_order": "antiferromagnetic", "kind_of_order_is_decided_in_this_method": false, "net_moment_μB_per_formula_unit": 0.0, "site_moments_μB": {"Ti1": [0.06, -0.06], "Ti2": [0.63, -0.63], "Ti4": [0.28, -0.28], "Co": [0.41, -0.41]}, "with_spin_orbit": {"sizes_of_spin_moments_μB": {"Ti": {"from": 0.03, "to": 0.62}, "Co": 0.39}}, "without_it_on_the_same_k_points": {"sizes_of_spin_moments_μB": {"Ti": {"from": 0.03, "to": 0.62}, "Co": 0.4}}, "list_of_orders": [{"order": "the ground state's order (spins opposed in all of the Co–Ti4 pairs at 2.36 Å, all of the Co–Ti2 pairs at 2.50 Å, none of the Ti4–Ti4 pairs at 2.80 Å and all of the Ti2–Ti2 pairs at 5.80 Å)", "energy_meV_per_magnetic_atom": -2.2}, {"order": "parallel spins (0.1 μB on Co)", "energy_meV_per_magnetic_atom": 0}, {"order": "spins opposed in all of the Co–Ti4 pairs at 2.36 Å, all of the Co–Ti2 pairs at 2.50 Å, all of the Ti4–Ti4 pairs at 2.80 Å and none of the Ti2–Ti2 pairs at 5.80 Å (0.3 μB on Co)", "energy_meV_per_magnetic_atom": 1.9}]}, "structure": {"cell": {"a": 14.573, "b": 4.124, "c": 6.903, "beta": 118.11}, "sites": [["Ti", "4i", 0.0927, 0, 0.4752], ["Ti", "4i", 0.1872, 0, 0.9519], ["Ti", "4i", 0.3119, 0, 0.7073], ["Ti", "4i", 0.4489, 0, 0.2692], ["Co", "4i", 0.31, 0, 0.356], ["Bi", "2a", 0, 0, 0]], "relaxed_in": "r²SCAN", "starting_structure": "a calculated one from the Alexandria database"}, "ground_state": {"method": "r²SCAN", "program": "dft", "energy_above_hull_meV_per_atom": 53}, "notes_on_the_results": {"notes": ["By their coarse meshes of k-points, the list's energies can be several meV off.", "The magnetic order is undecided, since the lowest states are too close to rank with confidence. One of them has a net moment of 2.0 μB per formula unit, and the values are for another. Spins are opposed in all of the Co–Ti2 pairs at 2.51 Å and in none of the Ti2–Ti2 pairs at 2.63 Å.", "This is the lowest state found from 27 collinear starts. The list's distances and energies, per magnetic atom, are from rougher runs with fewer k-points, on the structure relaxed from parallel spins. With the two compared states relaxed and with the full k-points, this state lies 2.4 meV per magnetic atom below parallel spins. The list leaves out further states, from +3.8 up. The atoms that count as magnetic here are 1/4 of the Ti and all of the Co."]}}